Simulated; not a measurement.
{"formula": "BaSrMgSb2", "space_group": "Cmc2_1", "property": "Raman spectrum", "method": {"name": "harmonic modes at Γ, from force constants by displacements in r²SCAN+rVV10, and Born charges and Raman tensors by perturbation theory in r²SCAN, with Placzek's formula for a powder's areas at 532 nm and 300 K, off resonance", "program": "The DFT code, with our own scripts for the modes, their symmetries and their areas", "known_error": "In our tests on 40 insulators, half of 110 measured Raman lines were met within 1.4%, and nine in ten within 7%; the line of largest area was the one that is measured strongest in 8 of 10 crystals (whose spectra we took from memory), and no efficiency was set against a measured one."}, "notes": ["Strongest means of largest area. Widths aren't calculated, and a narrow line may stand taller.", "Only a few kinds of bond are examined in naming a mode's motion, so it may also stretch others.", "Stability away from Γ wasn't calculated.", "The values leave out spin–orbit coupling.", "The remaining notes are on the crystal's structure and ground state.", "Without spin–orbit coupling, a narrow gap in r²SCAN+rVV10 of a compound of Sb, Te, Hg or Tl can be too wide as well as too narrow.", "With spin–orbit coupling a gap in r²SCAN+rVV10 is usually too narrow, so it needn't be nearer the real one than the gap without."], "caution": "Some of these results are doubtful; see the notes after them.", "values": {"lines_allowed_by_symmetry": 27, "strongest_line_cm-1": 88, "strongest_line_percent_of_area": 11, "strongest_line_efficiency_1e-9_per_cm_per_sr": 500, "total_efficiency_1e-9_per_cm_per_sr": 4700, "lines": [{"frequency_cm-1": 56, "symmetry": "A1", "area_percent_of_strongest": 57, "kinetic_energy_and_motion": "Ba 60%, Sb 35%"}, {"frequency_cm-1": 59, "symmetry": "A2", "area_percent_of_strongest": 60, "kinetic_energy_and_motion": "Ba 74%, Sb 25%"}, {"frequency_cm-1": 61, "symmetry": "A1", "area_percent_of_strongest": 54, "kinetic_energy_and_motion": "Sb 38%, Ba 36%, Sr 23%"}, {"frequency_cm-1": 61, "symmetry": "B2", "area_percent_of_strongest": 15, "kinetic_energy_and_motion": "Sb 49%, Ba 45%"}, {"frequency_cm-1": 69, "symmetry": "B1", "area_percent_of_strongest": 5, "kinetic_energy_and_motion": "Ba 55%, Sr 24%, Sb 21%"}, {"frequency_cm-1": 73, "symmetry": "A1", "area_percent_of_strongest": 54, "kinetic_energy_and_motion": "Sb 55%, Sr 31%"}, {"frequency_cm-1": 78, "symmetry": "B2", "area_percent_of_strongest": 16, "kinetic_energy_and_motion": "Ba 49%, Sb 43%"}, {"frequency_cm-1": 88, "symmetry": "A2", "area_percent_of_strongest": 100, "kinetic_energy_and_motion": "Sb 71%, Ba 17%"}, {"frequency_cm-1": 96, "symmetry": "B1", "area_percent_of_strongest": 42, "kinetic_energy_and_motion": "Sb 77%, Ba 16%"}, {"frequency_cm-1": 96, "symmetry": "A1", "area_percent_of_strongest": 85, "kinetic_energy_and_motion": "Sb 48%, Ba 40%"}, {"frequency_cm-1": 99, "symmetry": "B2", "area_percent_of_strongest": 33, "kinetic_energy_and_motion": "Sb 54%, Ba 46%"}, {"frequency_cm-1": 105, "symmetry": "A2", "area_percent_of_strongest": 27, "kinetic_energy_and_motion": "Sb 81%"}, {"frequency_cm-1": 109, "symmetry": "A1", "area_percent_of_strongest": 53, "kinetic_energy_and_motion": "Sb 71%, Ba 17%"}, {"frequency_cm-1": 110, "symmetry": "A2", "area_percent_of_strongest": "<1", "kinetic_energy_and_motion": "Sr 86%"}, {"frequency_cm-1": 111, "symmetry": "B2", "area_percent_of_strongest": 8, "kinetic_energy_and_motion": "Sb 71%, Ba 24%"}, {"frequency_cm-1": 113, "symmetry": "B2", "area_percent_of_strongest": 33, "kinetic_energy_and_motion": "Sb 76%, Sr 15%"}, {"frequency_cm-1": 121, "symmetry": "A1", "area_percent_of_strongest": 18, "kinetic_energy_and_motion": "Sr 46%, Sb 42%"}, {"frequency_cm-1": 127, "symmetry": "A1", "area_percent_of_strongest": 64, "kinetic_energy_and_motion": "Sr 54%, Sb 42%"}, {"frequency_cm-1": 128, "symmetry": "B2", "area_percent_of_strongest": 15, "kinetic_energy_and_motion": "Sr 65%, Sb 26%"}, {"frequency_cm-1": 136, "symmetry": "B1", "area_percent_of_strongest": 11, "kinetic_energy_and_motion": "Sr 55%, Sb 43%"}, {"frequency_cm-1": 141, "symmetry": "B2", "area_percent_of_strongest": 10, "kinetic_energy_and_motion": "Sr 64%, Sb 22%"}, {"frequency_cm-1": 167, "symmetry": "A1", "area_percent_of_strongest": 42, "kinetic_energy_and_motion": "Mg 84%; stretches Mg–Sb"}, {"frequency_cm-1": 194, "symmetry": "B2", "area_percent_of_strongest": 9, "kinetic_energy_and_motion": "Mg 73%, Sr 22%; stretches Mg–Sb"}, {"frequency_cm-1": 233, "symmetry": "B2", "area_percent_of_strongest": 18, "kinetic_energy_and_motion": "Mg 93%; stretches Mg–Sb"}, {"frequency_cm-1": 237, "symmetry": "A1", "area_percent_of_strongest": 99, "kinetic_energy_and_motion": "Mg 91%; stretches Mg–Sb"}, {"frequency_cm-1": 247, "symmetry": "B1", "area_percent_of_strongest": 4, "kinetic_energy_and_motion": "Mg 89%; stretches Mg–Sb"}, {"frequency_cm-1": 248, "symmetry": "A2", "area_percent_of_strongest": 16, "kinetic_energy_and_motion": "Mg 90%; stretches Mg–Sb"}], "optical_modes_by_where_symmetry_allows_them": {"Raman": "5A2", "Raman and infrared": "9A1 + 4B1 + 9B2"}, "mean_electronic_permittivity": 8.68}, "structure": {"cell": {"a": 4.859, "b": 18.619, "c": 7.819}, "sites": [["Ba", "4a", 0, 0.2013, 0], ["Sr", "4a", 0, 0.0248, 0.3027], ["Mg", "4a", 0, 0.4072, 0.1441], ["Sb", "4a", 0, 0.1652, 0.5544], ["Sb", "4a", 0, 0.4401, 0.5157]], "relaxed_in": "r²SCAN+rVV10", "starting_structure": "a calculated one, made by putting other elements into a structure from the Materials Project or the Crystallography Open Database and relaxing it with the learned potential PET-OMat"}, "ground_state": {"method": "r²SCAN+rVV10", "program": "dft", "energy_above_hull_meV_per_atom": 0, "magnetic_order": "none"}, "notes_on_the_results": {"notes": ["The line at 237 cm⁻¹ is 99% as strong as the strongest, so a small error could make them change places.", "In the vibration at 88 cm⁻¹, with the largest move of an atom taken as 0.1 Å, the first-order changes of length include −0.02 to +0.02 Å for Mg–Sb (2.87 to 3.02 Å long, and changing most at 2.87), −0.04 to +0.04 Å for Sr–Sb (3.27 to 3.37 Å long, and changing most at 3.37) and −0.10 to +0.10 Å for Ba–Sb (3.50 to 3.58 Å long, and changing most at 3.50).", "For the three strongest lines, the sites with at least 15% of the kinetic energy are: Sb1 (65%) and Ba (17%) in the A2 line at 88 cm⁻¹; Mg (91%) in the A1 line at 237 cm⁻¹; Sb1 (43%) and Ba (40%) in the A1 line at 96 cm⁻¹. An element's sites are numbered in the structure's order.", "With a least direct gap of only 1.05 eV in r²SCAN+rVV10, the Raman strengths are rough, and in our test a gap of 1.2 eV gave ZnO the wrong strongest line. They grow fast as a gap narrows, so any error in the gap shows in them, and a laser of 2.33 eV that is near the real gap, or above it, gives other strengths, by resonance.", "Polar modes are given at their transverse frequencies, with only the Raman area that is scattered within about 15 cm⁻¹ of those. Their longitudinal and oblique waves scatter at other frequencies, up to 261 cm⁻¹, and are left out of the lines, the total and the shares."]}, "run_times": {"this_property": ["r²SCAN+rVV10 finite-difference Γ-point phonons with their ground state (10 atoms, 80 k-points): 1.7 min on 16 vCPUs (AMD EPYC).", "r²SCAN DFPT permittivity and Born charges with their ground state (10 atoms, 80 k-points, further k-points of its own for the field's response): 88 s on 16 vCPUs (AMD EPYC).", "r²SCAN DFPT Raman tensors and χ⁽²⁾ with their ground state (10 atoms, 75 k-points, 600-point k-mesh for the density and further k-points of its own for the field's response): 8.4 min on 16 vCPUs (AMD EPYC).", "Together these used 3.1 vCPU-hours."]}}